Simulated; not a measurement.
{"material": "amorphous Sb₄₀Se₃₄Te₂₆", "family": "infrared chalcogenide glasses", "design": {"base": "Se", "second": "Te", "second_percent": 26, "third": "Sb", "third_percent": 40, "fourth": null, "fourth_percent": 0}, "nominal_atomic_percent": {"Sb": 40.0, "Se": 34.0, "Te": 26.0}, "method": "One cell of this glass, which learned potentials quenched from the melt and DFT then relaxed. One cell's values scatter about the glass's. The melts were cooled under a load, which was chosen to bring six trial glasses near their measured densities. So fast a quench leaves more disorder than a real glass has, and the composition may really crystallise or unmix. VASP then calculated the cells in r²SCAN+rVV10 at one k-point, without spin. A cell counts as relaxed if no force is over 0.15 eV/Å. A learned potential proposes how the ions follow a strain or a field, and directions in which it slides are pinned. That can leave one cell's modulus a fifth too high. The moduli are Voigt's averages, an upper bound. Neighbours are counted within 0.4 Å of the sum of their covalent radii but not across four-membered rings, and their means are over the atoms. The mean bond length averages each kind of bond's median. The formation energy is from the elements' crystals and molecules, whose runs had their own cutoff and k-meshes, with no correction. The electrons' responses are plain r²SCAN's. The spectrum is of independent electrons on a finer mesh, with the empty bands raised by HSE06's shift. Tauc's line is fitted where α is 100,000 to 400,000 per cm. The index is at 1550 nm, from that spectrum alone. The index leaves out the defects' absorption, below the Tauc gap or under 0.25 eV in r²SCAN. A nearly gapless cell's index can be a fifth from the others'.", "check_against_measurements": {"summary": "Against measurements on chalcogenide films and glasses, this method's mean error, and its root-mean-square error in a change, were: density 3% low and 4% (32 cases, and 1 with no value); Young's modulus 14% low and 20% (32 cases); index 7% high and 11% (18 cases); dielectric constant κ 4% high and 24% (8 cases, and 2 with no value); Tauc gap 22% low and 29% (27 cases). Over amorphous materials of all sorts, they were 1% high and 2% for 50 bond lengths, and 1% high and 13% for 53 coordination numbers. Between like materials the Tauc gap did no better than predicting no change. There were too few cases to judge dielectric constant κ. No formation energy or thermal conductivity was compared.", "properties": {"density": {"bar": "met", "least_change_taken_as_resolved": "10%"}, "Young's modulus": {"bar": "missed, with an error in a change of 20%, against a bar of 13% and 44% for predicting no change", "least_change_taken_as_resolved": "22%"}, "refractive index": {"bar": "missed, with an error in a change of 11%, against a bar of 3.5% and 22% for predicting no change", "least_change_taken_as_resolved": "13%"}, "mean bond length": {"bar": "missed, with an error in a change of 2.7% among films, against a bar of 2% and 22% for predicting no change", "least_change_taken_as_resolved": "4%"}, "mean coordination number": {"bar": "missed, with an error in a change of 13% (15% among films), against a bar of 10% and 69% for predicting no change", "least_change_taken_as_resolved": "17%"}}, "failed": {"Tauc gap, between like materials": "an error in a change of 29%, against a bar of 9% and 24% for predicting no change"}}, "atoms_in_the_cell": {"Sb": 40, "Se": 34, "Te": 26}, "density_g_per_cm3": 5.541, "youngs_modulus_gpa": 20.792, "mean_coordination": 2.62, "mean_bond_length_angstrom": 2.765, "formation_energy_ev_per_atom": -0.111, "refractive_index": 4.056, "tauc_gap_ev": 0.957, "bulk_modulus_gpa": 18.061, "shear_modulus_gpa": 7.947, "hse06_gap_between_levels_at_gamma_ev": 0.991, "failures": ["It gave no response to a field. The electrons didn't reach self-consistency."], "structure_from_the_learned_potential": {"cubic_cell_side_angstrom": 14.735, "positions_angstrom": {"Sb": [[12.567, 11.292, 13.509], [14.292, 9.989, 4.7], [10.574, 9.906, 6.616], [11.664, 8.142, 0.452], [12.357, 4.327, 12.106], [7.328, 11.596, 5.519], [0.065, 8.038, 12.428], [5.188, 9.462, 12.218], [8.167, 0.1, 2.564], [14.488, 3.669, 1.172], [5.807, 5.107, 12.104], [2.418, 3.738, 12.545], [2.511, 9.804, 1.893], [1.572, 0.42, 8.894], [9.484, 4.882, 6.911], [9.255, 2.561, 9.899], [10.253, 3.595, 2.517], [8.934, 7.532, 3.37], [1.383, 1.672, 4.949], [4.633, 3.843, 4.681], [4.366, 12.265, 8.424], [2.732, 8.564, 8.108], [0.191, 12.577, 1.698], [2.171, 4.433, 8.442], [13.163, 6.844, 8.157], [3.758, 1.63, 1.743], [8.879, 7.418, 11.514], [13.819, 11.04, 8.874], [3.083, 5.981, 1.19], [2.97, 14.465, 12.689], [4.758, 12.288, 0.725], [6.066, 8.053, 8.514], [9.009, 10.787, 1.626], [8.068, 1.029, 6.529], [13.057, 2.855, 8.5], [5.097, 7.744, 4.554], [12.461, 4.398, 4.409], [12.113, 0.187, 1.527], [7.307, 13.742, 10.668], [9.528, 1.699, 13.755]], "Se": [[5.463, 0.016, 0.41], [0.402, 7.124, 9.996], [12.235, 3.142, 14.694], [1.378, 11.668, 4.133], [0.652, 5.232, 13.614], [11.541, 5.289, 9.48], [14.081, 0.448, 7.58], [7.378, 6.101, 9.773], [0.351, 8.857, 6.935], [10.75, 9.432, 3.099], [10.936, 2.606, 6.809], [14.388, 10.625, 11.784], [12.536, 12.642, 2.742], [13.634, 13.571, 14.025], [3.589, 5.861, 11.1], [11.255, 6.472, 5.533], [9.148, 12.6, 3.978], [10.437, 0.981, 3.555], [4.9, 14.415, 10.031], [9.047, 0.039, 8.841], [9.708, 9.473, 14.062], [13.781, 1.783, 3.098], [2.716, 12.141, 13.87], [12.286, 7.386, 12.644], [3.346, 8.197, 14.581], [0.054, 10.008, 1.033], [8.965, 11.695, 7.582], [4.463, 4.158, 14.289], [2.224, 3.808, 3.598], [7.083, 9.19, 2.338], [2.153, 13.066, 7.349], [0.768, 3.12, 10.143], [4.391, 5.893, 6.276], [3.001, 14.729, 3.597]], "Te": [[7.308, 1.603, 11.896], [9.388, 13.782, 0.155], [12.74, 11.88, 6.22], [0.583, 14.032, 11.302], [3.471, 2.23, 7.047], [7.146, 10.068, 10.204], [2.772, 10.481, 10.17], [14.717, 4.465, 6.531], [10.574, 12.029, 11.617], [11.613, 9.189, 9.216], [11.789, 1.623, 11.148], [2.261, 7.656, 3.685], [6.85, 3.105, 7.911], [8.22, 4.042, 4.481], [7.78, 2.771, 0.975], [4.178, 10.081, 6.23], [1.555, 1.257, 14.677], [5.858, 13.976, 6.098], [9.52, 4.702, 12.417], [12.143, 13.215, 9.662], [6.83, 7.382, 13.525], [9.65, 6.173, 0.963], [5.644, 5.655, 2.431], [13.689, 6.085, 2.531], [7.891, 7.892, 6.421], [6.7, 11.506, 13.549]]}}, "structure_relaxed_by_dft": {"cubic_cell_side_angstrom": 14.825, "positions_angstrom": {"Sb": [[12.339, 11.507, 13.748], [14.568, 10.021, 4.923], [10.618, 9.898, 6.727], [11.729, 8.134, 0.385], [12.6, 4.249, 12.117], [7.353, 11.471, 5.569], [0.038, 8.099, 12.548], [5.034, 9.251, 12.289], [8.033, 0.343, 2.445], [14.749, 3.661, 0.945], [5.951, 5.184, 11.929], [2.703, 3.895, 12.534], [2.395, 9.892, 1.949], [1.538, 0.373, 8.983], [9.828, 4.862, 6.798], [9.28, 2.859, 10.085], [10.514, 3.529, 2.49], [9.093, 7.561, 3.454], [1.407, 1.649, 4.776], [4.777, 3.844, 5.013], [4.396, 12.47, 8.621], [2.792, 8.665, 8.561], [0.07, 12.731, 1.826], [2.186, 4.378, 8.582], [13.238, 6.907, 8.188], [3.872, 1.708, 1.65], [8.998, 7.749, 11.872], [13.743, 11.085, 9.068], [2.978, 6.024, 1.139], [3.093, 14.256, 12.703], [4.691, 12.267, 0.76], [6.186, 7.796, 8.622], [9.29, 10.933, 1.903], [7.978, 0.971, 6.484], [13.177, 2.861, 8.411], [4.918, 7.806, 4.527], [12.712, 4.321, 4.242], [12.015, 0.176, 1.493], [7.176, 14.036, 10.469], [9.488, 1.695, 13.84]], "Se": [[5.449, 14.736, 0.404], [0.345, 7.121, 10.148], [12.553, 3.072, 14.523], [1.383, 11.831, 4.247], [0.803, 5.266, 13.554], [11.589, 5.275, 9.365], [14.165, 0.431, 7.596], [7.587, 5.93, 9.928], [0.538, 8.977, 7.213], [11.0, 9.411, 3.202], [11.284, 2.602, 6.512], [14.107, 10.637, 11.999], [12.51, 12.857, 2.898], [13.697, 13.679, 14.239], [3.739, 6.24, 11.16], [11.54, 6.453, 5.417], [9.023, 12.652, 3.923], [10.373, 0.957, 3.569], [4.906, 0.203, 9.807], [9.021, 0.218, 8.773], [9.772, 9.469, 13.915], [13.908, 1.706, 2.759], [2.457, 12.235, 14.25], [12.458, 7.108, 12.83], [3.158, 8.312, 14.712], [14.705, 10.137, 1.236], [8.997, 11.76, 7.567], [4.477, 4.41, 14.467], [2.365, 3.764, 3.589], [7.328, 9.313, 2.369], [2.13, 13.007, 7.553], [0.81, 3.01, 10.252], [4.293, 6.024, 6.379], [2.971, 0.002, 3.414]], "Te": [[7.315, 1.622, 11.961], [9.169, 13.837, 0.175], [12.845, 11.867, 6.361], [0.581, 14.045, 11.393], [3.383, 2.164, 6.97], [7.208, 9.82, 10.402], [2.843, 10.637, 10.627], [0.085, 4.723, 6.712], [10.515, 12.36, 11.725], [11.537, 9.279, 9.366], [11.665, 1.646, 11.015], [2.13, 7.768, 3.798], [6.801, 3.229, 7.582], [8.485, 4.204, 4.317], [7.612, 2.773, 0.833], [4.462, 10.096, 6.748], [1.851, 1.373, 14.425], [5.829, 13.828, 6.152], [9.768, 4.642, 12.556], [12.227, 13.376, 9.821], [6.923, 7.172, 13.696], [9.816, 6.163, 1.056], [5.536, 5.869, 2.489], [13.884, 6.09, 2.223], [8.16, 7.84, 6.644], [6.35, 11.558, 13.408]]}}, "run_times": ["melt and quench on a learned NEP in LAMMPS, and an anneal on PET-MAD-S 1.6, 6 runs (100 atoms): 726 to 992 s each on 4 vCPUs (AMD EPYC, Intel Xeon).", "r²SCAN+rVV10 relaxation in VASP, 5 runs (100 atoms): 873 to 3,159 s each on 16 vCPUs (AMD EPYC, Intel Xeon).", "r²SCAN response to a field in VASP, with no result, 2 runs: 4,052 to 7,042 s each on 16 vCPUs (AMD EPYC, Intel Xeon).", "r²SCAN+rVV10 elastic constants in VASP, 5 runs (100 atoms): 986 to 1,616 s each on 16 vCPUs (AMD EPYC, Intel Xeon).", "HSE06 levels in VASP, 3 runs (100 atoms): 212 to 294 s each on 16 vCPUs (AMD EPYC, Intel Xeon).", "r²SCAN optical spectrum in VASP, 3 runs (100 atoms): 437 to 560 s each on 16 vCPUs (Intel Xeon).", "r²SCAN response to a field in VASP (100 atoms): 3,354 s on 16 vCPUs (Intel Xeon).", "r²SCAN+rVV10 force constants in VASP (100 atoms): 569 s on 16 vCPUs (Intel Xeon)."]}